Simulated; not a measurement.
{"formula": "CuSnSb2", "space_group": "I-42d", "property": "Bader charges", "method": {"name": "r²SCAN+rVV10, with Bader's analysis of the density", "program": "our DFT code", "known_error": "In our tests on over 100 crystals, our DFT code's and VASP's mean charges of an element differed by 0.01 e in the median, and by about 0.3 e at most, in perchlorates, where our DFT code's match a calculation with all the electrons."}, "notes": ["A Bader charge is not an oxidation state: in a salt it's usually smaller, and in an alloy it also counts how the atoms share the space.", "Our own script averages the atoms' charges, and gives any maximum of the density on a bond between two like atoms of a non-metal or metalloid to those atoms.", "Electrons between the atoms, as in an electride, count as an atom's unless the density has a maximum there.", "The values leave out spin–orbit coupling."], "values": {"mean_charges_e": {"Cu": -0.06, "Sn": 0.31, "Sb": -0.12}, "mean_basin_volumes_Å3": {"Cu": 18.2, "Sn": 30.1, "Sb": 34.0}}, "structure": {"cell": {"a": 6.157, "c": 12.276}, "sites": [["Cu", "4a", 0, 0, 0], ["Sn", "4b", 0, 0, 0.5], ["Sb", "8d", 0.2045, 0.25, 0.125]], "relaxed_in": "r²SCAN+rVV10", "starting_structure": "a calculated one from the Alexandria database"}, "ground_state": {"method": "r²SCAN+rVV10", "program": "our DFT code", "energy_above_hull_meV_per_atom": 91, "magnetic_order": "none"}, "run_times": {"this_property": ["Our DFT code, r²SCAN+rVV10 single point with Bader charges (8 atoms, 392 k-points): 60 s on 4 vCPUs (Intel Xeon)."]}}